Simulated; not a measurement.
{"formula": "Ba3GaSn2O9", "space_group": "P-3m1", "property": "relaxed structure and formation energy", "method": {"name": "r²SCAN", "program": "dft", "known_error": "On oxides and halides in our tests, it missed measured formation enthalpies by 0.07 eV per atom and volumes by 1% on average. Its competing phases and elements may have used any of our builds. Put on one zero, their energies agreed within 0.13 meV per atom in nine of ten, but about one magnetic run in fifty ended in another state."}, "notes": ["A learned potential took the relaxation's first steps, and DFT finished it. No distortion of lower symmetry was looked for, except any that an order of spins or orbitals brings, so the crystal may be unstable against one.", "The values with spin–orbit coupling rest on a further run, with no atom moved and the spins started along c. All the others leave it out.", "The hull is built from a list of measured and predicted phases of these elements, in the same method. Most of those were relaxed by a learned potential and then loosely by DFT, which in a few left the potential's cell as it was.", "The states at the Fermi level are averaged over about 0.1 eV.", "A label such as Ba1 counts that element's sites, in the structure's order.", "The formation energy is relative to bcc Ba, α-Ga, grey Sn and O₂ molecules.", "Our list of phases has no other structure of this formula, so none was compared.", "r²SCAN can give a metal moments that are too large, or that the real one lacks, and can choose the wrong order."], "caution": "Some of these results are doubtful; see the notes after them.", "structure": {"cell": {"a": 5.784, "c": 7.102}, "sites": [["Ba", "1a", 0, 0, 0], ["Ba", "2d", "1/3", "2/3", 0.3375], ["Ga", "1b", 0, 0, 0.5], ["Sn", "2d", "1/3", "2/3", 0.8294], ["O", "3e", 0.5, 0, 0], ["O", "6i", 0.1639, 0.8361, 0.6633]], "relaxed_in": "r²SCAN", "before_relaxation": {"source": "a calculated one from the Alexandria database", "space_group": "P-3m1", "cell": {"a": 5.865, "c": 7.2}, "sites": [["Ba", "1a", 0, 0, 0], ["Ba", "2d", "1/3", "2/3", 0.3379], ["Ga", "1b", 0, 0, 0.5], ["Sn", "2d", "1/3", "2/3", 0.8287], ["O", "3e", 0.5, 0, 0], ["O", "6i", 0.1639, 0.8361, 0.6634]]}}, "values": {"formation_energy_eV_per_atom": -2.346, "energy_above_hull_meV_per_atom": 78, "cohesive_energy_eV_per_atom": 5.08, "band_gap_eV": 0.0, "states_at_fermi_level_per_eV_per_atom": 0.41, "unenhanced_sommerfeld_coefficient_mJ_per_K2_per_mol_of_atoms": 0.98, "density_g_per_cm3": 6.96, "volume_Å3_per_atom": 13.72, "magnetic_order": "ferromagnetic", "kind_of_order_is_decided_in_this_method": false, "net_moment_μB_per_formula_unit": 1.0, "formation_energy_with_spin_orbit_eV_per_atom": -2.342, "band_gap_with_spin_orbit_eV": 0.0, "states_at_fermi_level_with_spin_orbit_per_eV_per_atom": 0.42, "dimensions_of_bonding": 3, "is_polar": false, "nearest_neighbours_Å": {"Ga–O": 2.01, "Sn–O": 2.06, "Ba–O": 2.87}, "neighbours": {"Ba1": "12 O (6 at 2.89 and 6 at 2.90 Å) [BaO₁₂ cuboctahedron]", "Ba2": "12 O (3 at 2.87, 6 at 2.89 and 3 at 2.92 Å) [BaO₁₂ cuboctahedron]", "Ga": "6 O at 2.01 Å [GaO₆ octahedron]", "Sn": "6 O (3 at 2.06 and 3 at 2.07 Å) [SnO₆ octahedron]", "O1": "2 Sn at 2.06 Å (180° apart) and 4 Ba (2 at 2.89 and 2 at 2.92 Å)", "O2": "1 Ga at 2.01 Å, 1 Sn at 2.07 Å (Ga–O–Sn 180°) and 4 Ba (1 at 2.87, 2 at 2.89 and 1 at 2.90 Å)"}, "shortest_distances_of_other_pairs_Å": {"Ba–Sn": 3.49, "Ba–Ga": 3.53}, "lowest_mixture_of_other_formulas": [{"formula": "BaSnO3", "space_group": "Pm-3m", "share_of_atoms": 0.667, "formation_energy_eV_per_atom": -2.463, "structure_is_from": "the Materials Project"}, {"formula": "BaGa2O4", "space_group": "Cmc2_1", "share_of_atoms": 0.233, "formation_energy_eV_per_atom": -2.454, "structure_is_by_analogy": true}, {"formula": "BaO2", "space_group": "I4/mmm", "share_of_atoms": 0.1, "formation_energy_eV_per_atom": -2.087, "structure_is_from": "the Materials Project"}], "energy_above_that_mixture_meV_per_atom": 78}, "notes_on_the_results": {"notes": ["Through its 12 O, Ba1 shares faces with 6 Ba, 2 Ga and 6 Sn, and corners with 12 Ba. Through its 12 O, Ba2 shares faces with 6 Ba, 3 Ga and 5 Sn, and corners with 12 Ba. Through its 6 O, Ga shares faces with 8 Ba, and corners with 6 Sn. Through its 6 O, Sn shares faces with 8 Ba, and corners with 3 Ga and 3 Sn (Sn–O–Sn 180°).", "The magnetic order is undecided, since a rougher run with opposed spins, which are slight within the atomic spheres, ended near or below parallel spins and wasn't followed up.", "Its Fermi level lies about 0.2 eV below a gap of about 1.9 eV, with 1 hole between them for every 15 atoms. The crystal's carriers and moments are those of holes in its anions' p bands. A functional without exact exchange spreads such holes too far, and so can a hybrid on the same symmetric structure. A real crystal would probably trap them, on single anions or in bonds between two, and not be a magnetic metal."]}, "run_times": {"relaxation_and_ground_state": ["The learned potential PET-MAD, first guess at the structure, which DFT may not use (15 atoms): 15 s on 4 vCPUs (AMD EPYC).", "r²SCAN single point, 5 runs (15 atoms): from 15 s (4×4×4 k-mesh, spin-polarised) to 47 s (144 k-points, spin-polarised, light settings) on 4 vCPUs (AMD EPYC), summing to 1.9 min.", "r²SCAN single point, 7 runs: from 10 s (15 atoms, 525 k-points) to 20 s (15 atoms, 144 k-points, spin-polarised, light settings) on 16 vCPUs (AMD EPYC), summing to 99 s.", "r²SCAN relaxation, 3 runs (15 atoms, 4 steps): from 9 s (243 k-points) to 15 s (525 k-points) on 16 vCPUs (AMD EPYC), summing to 39 s.", "r²SCAN single point with band energies, 2 runs (15 atoms, 525 k-points, spin-polarised): 15 s (bands at 6 k-points) and 22 s (bands at 131 k-points) on 16 vCPUs (AMD EPYC).", "r²SCAN single point with density of states (15 atoms, 100 k-points, 800-point k-mesh for the density of states, spin-polarised): 20 s on 16 vCPUs (AMD EPYC).", "r²SCAN+SOC single point with density of states (15 atoms, 100 k-points, 800-point k-mesh for the density of states): 37 s on 16 vCPUs (AMD EPYC).", "Together these used 71 vCPU-minutes."]}}